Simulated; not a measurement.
{"formula": "KV(SO4)2", "space_group": "R-3", "property": "lattice thermal conductivity", "of": {"temperature_K": 300}, "method": {"name": "the phonons' Boltzmann equation with three-phonon, four-phonon and isotope scattering but none by spins, and wave-like tunnelling between branches, on forces from r²SCAN+U", "program": "The DFT code, phono3py 4.13 and FourPhonon 1.3, with our own scripts for the force constants", "known_error": "In our test of r²SCAN near 300 K on 44 crystals that are bonded in three dimensions, it lay typically 13% above single crystals' measured values and 50% above polycrystals', and one in ten was off by a factor of 2. None of those was a metal or a magnet, or held hydrogen."}, "notes": ["The crystal is taken as perfectly ordered, and any mixing of its elements on one kind of site, as in a solid solution, would usually lower the conductivity, and greatly if their masses differ widely.", "The conductivity is a mean over directions, for the perfect lattice as it is at 0 K, whether or not that survives to this temperature.", "The force constants were fitted to the forces in 118 randomly displaced supercells, with Born charges found by perturbation theory with PBEsol+U, on the crystal as relaxed in that, with a U of 2.4 eV on V.", "The forces are those of the ferromagnetic state that was calculated, at 0 K. Heat that the spins carry is left out, and so is their scattering of phonons. That scattering would lower the lattice's part, above all where the spins are disordered. In our test at 300 K, MnF₂, MnO and MnTe, and NiO and Fe₂O₃ with a U, came out at 0.7 to 1.4 times their measured conductivities, but Cr₂O₃ at 3.4 times.", "The strongest bonds set the cubic forces' share, which says little of a loosely held atom.", "The carriers' medians are weighted by the heat that each mode carries, and that of the free path needn't be the product of the other two. These medians follow whichever modes still carry the heat, so more scattering can raise them.", "The carriers' speed along a direction is only its part that way, and the figures that name no direction are of the mean.", "Branches are counted from the lowest at each wavevector.", "The phonons' mesh has 729 wavevectors, and a listed mode's share of the heat is that of all its equivalent wavevectors together. The modes nearest Γ also stand for the longer waves that the mesh misses, so their shares, and those of the lowest frequencies, depend on the mesh. The four-phonon rates are sampled at random, so the lifetime and share of a mode that is scattered mostly that way can be far off.", "Tunnelling between branches is in the conductivity, and is left out of the shares of the heat and of the medians.", "An element's sites are numbered in the order in which the structure lists them.", "The heat capacity and the diffusivity too are the vibrations' alone.", "Wavevectors q are in the reciprocal axes of the conventional cell.", "The remaining notes are on the crystal's structure and ground state.", "In our tests on oxides, the gap in r²SCAN with a U missed measured ones by 0.5 eV on average, and was about as often too wide as too narrow.", "r²SCAN+U can choose the wrong magnetic order, or give one to a crystal that really has none."], "caution": "The crystal's structure or ground state is in some doubt; see the notes after the results.", "structure": {"cell": {"a": 4.805, "c": 23.699}, "sites": [["K", "3a", 0, 0, 0], ["V", "3b", 0, 0, 0.5], ["S", "6c", 0, 0, 0.2381], ["O", "6c", 0, 0, 0.2993], ["O", "18f", 0.0287, 0.3902, 0.8834]], "relaxed_in": "r²SCAN+U (U = 1 eV on V)", "starting_structure": "a calculated one from the Materials Project"}, "values": {"conductivity_W_per_m_K": 2.4, "conductivity_by_axis_W_per_m_K": {"a": 3.1, "b": 3.1, "c": 0.93}, "isotopically_pure_conductivity_W_per_m_K": 2.4, "conductivity_in_100_nm_grains_W_per_m_K": 2.1, "conductivity_by_axis_within_one_100_nm_grain_W_per_m_K": {"a": 2.8, "b": 2.8, "c": 0.8}, "frequency_below_which_heat_is_carried_in_100_nm_grains_cm-1": {"50%": 86, "90%": 337}, "percent_of_heat_by_the_lowest_three_branches_in_100_nm_grains": 52, "lattice_thermal_diffusivity_mm2_per_s": 1.2, "isochoric_heat_capacity_MJ_per_m3_K": 2.06, "heat_carriers": {"median_free_path_nm": 5.7, "median_speed_km_per_s": 2.7, "median_lifetime_ps": 2.3, "percent_of_heat_capacity_that_carries_half_the_heat": 2.9}, "heat_carriers_along_the_best_direction": {"median_speed_km_per_s": 2.2, "median_lifetime_ps": 2.2, "percent_of_heat_capacity_that_carries_half_the_heat": 2.0}, "heat_carriers_along_the_worst_direction": {"median_speed_km_per_s": 1.4, "median_lifetime_ps": 3.0, "percent_of_heat_capacity_that_carries_half_the_heat": 0.83}, "frequency_below_which_heat_is_carried_cm-1": {"50%": 73, "90%": 332}, "percent_of_heat_by_frequency_cm-1": {"0 to 50": 33, "50 to 100": 29, "100 to 150": 11, "150 to 200": 7, "200 to 250": 5, "250 to 300": 4, "300 to 350": 5, "350 to 400": 3, "over 400": 4}, "percent_of_heat_by_branch": {"1": 18, "2": 22, "3": 17, "4": 6, "5": 5, "6": 4, "7 to 36": 29}, "modes_that_carry_the_most_heat": [{"branch": 2, "at": "q = (1/9, 0, 1/3)", "equivalent_wavevectors": 6, "frequency_cm-1": 33, "speed_km_per_s": 3.3, "lifetime_ps": 26, "percent_of_heat": 5.2}, {"branch": 3, "at": "q = (0, 1/9, 1/3)", "equivalent_wavevectors": 6, "frequency_cm-1": 50, "speed_km_per_s": 5.0, "lifetime_ps": 7.2, "percent_of_heat": 3.2}, {"branch": 2, "at": "q = (1/9, 0, 0)", "equivalent_wavevectors": 6, "frequency_cm-1": 34, "speed_km_per_s": 3.8, "lifetime_ps": 9.2, "percent_of_heat": 2.9}, {"branch": 3, "at": "q = (1/9, 0, 0)", "equivalent_wavevectors": 6, "frequency_cm-1": 49, "speed_km_per_s": 5.4, "lifetime_ps": 4.6, "percent_of_heat": 2.9}, {"branch": 1, "at": "q = (1/9, 0, 1/3)", "equivalent_wavevectors": 6, "frequency_cm-1": 23, "speed_km_per_s": 2.5, "lifetime_ps": 19, "percent_of_heat": 2.2}, {"branch": 1, "at": "q = (1/9, 0, 0)", "equivalent_wavevectors": 6, "frequency_cm-1": 26, "speed_km_per_s": 3.1, "lifetime_ps": 7.8, "percent_of_heat": 1.6}, {"branch": 2, "at": "q = (1/9, 0, 2/3)", "equivalent_wavevectors": 6, "frequency_cm-1": 38, "speed_km_per_s": 2.9, "lifetime_ps": 14, "percent_of_heat": 1.6}, {"branch": 1, "at": "q = (0, 0, 1/3)", "equivalent_wavevectors": 2, "frequency_cm-1": 14, "speed_km_per_s": 2.9, "lifetime_ps": 56, "percent_of_heat": 1.5}], "heat_capacity_weighted_anharmonic_linewidth_percent_of_frequency": 2.8, "cubic_forces_at_classical_thermal_displacements_percent_of_harmonic": 14, "four_phonon_percent_of_heat_carrying_phonons_scattering": 18, "tunnelling_percent_of_conductivity": 13}, "ground_state": {"method": "r²SCAN+U", "program": "dft", "energy_above_hull_meV_per_atom": 0, "magnetic_order": "ferromagnetic", "kind_of_order_is_decided_in_this_method": false}, "notes_on_the_results": {"notes": ["The conductivity would be 23% higher without four-phonon scattering, and unchanged in the relaxation-time approximation.", "Our own correction for the longest sound waves, which phono3py's mesh samples poorly, gives 9% of the conductivity.", "The grains' walls are taken to scatter every phonon. The conductivity in grains includes 0.31 W/(m K) of tunnelling, which was calculated again with the walls' scattering added to the modes' widths. The values by axis within one grain include tunnelling.", "Tunnelling isn't calculated again for the mean values without four-phonon scattering and with one isotope of each element, but is held at 0.31 W/(m K).", "By the fitted force constants, the lowest optical mode at Γ is 88 cm⁻¹, moving the atoms mostly along c, with 85% of its kinetic energy on K; and the lowest mode of the waves that double the cell, at q = (0, 0, 3/2), is 40 cm⁻¹, moving the atoms mostly along c, with 52% of its kinetic energy on O (40% on O2 and 13% on O1), 27% on S and 21% on V. A mode can be low because its atoms are heavy, so these shares needn't show which atom is held most loosely.", "A separate calculation of its harmonic spectrum, by frozen waves, found no imaginary mode at its own wavevectors.", "The remaining notes are on the crystal's structure and ground state.", "The magnetic order is undecided, since the lowest states are too close to rank with confidence."]}, "run_times": {"this_property": ["Drawing of randomly displaced supercells: 2 s on 4 vCPUs (Intel Xeon).", "r²SCAN+U single point, 122 runs (spin-polarised): from 12 s (36 atoms, 2×2×2 k-mesh) to 1.9 min (60 atoms, 30 k-points) on 16 vCPUs, summing to 52 min.", "PBEsol+U single point, 5 runs (12 atoms, spin-polarised): from 5 s (32 k-points, light settings) to 13 s (256 k-points) on 4 vCPUs (AMD EPYC), summing to 37 s.", "PBEsol+U search for the lowest filling of the orbitals, 2 runs (12 atoms, 25 k-points, spin-polarised, light settings): 4 to 12 s each on 4 vCPUs (AMD EPYC).", "PBEsol+U relaxation (12 atoms, 64 k-points, spin-polarised, 7 steps): 12 s on 4 vCPUs (AMD EPYC).", "PBEsol+U single point with band energies (12 atoms, 256 k-points, bands at 69 k-points, spin-polarised): 10 s on 16 vCPUs (AMD EPYC).", "PBEsol+U single point with band energies (12 atoms, 256 k-points, bands at 26 k-points, spin-polarised): 15 s on 4 vCPUs (AMD EPYC).", "PBEsol+U DFPT permittivity and Born charges with their ground state (12 atoms, 108 k-points, further k-points of its own for the field's response, spin-polarised): 22 s on 16 vCPUs (AMD EPYC).", "phono3py and FourPhonon, phonon Boltzmann transport with three-phonon scattering and randomly sampled four-phonon processes, after a fit of force constants to given forces (12 atoms, 729 three-phonon q-points): 4.5 min on 16 vCPUs (AMD EPYC).", "Together these used 15 vCPU-hours."]}}